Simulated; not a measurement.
{"formula": "YMg2Ru", "space_group": "Cmcm", "property": "Bader charges", "method": {"name": "r²SCAN, with Bader's analysis of the density", "program": "our DFT code", "known_error": "In our tests on over 100 crystals, our DFT code's and VASP's mean charges of an element differed by 0.01 e in the median, and by about 0.3 e at most, in perchlorates, where our DFT code's match a calculation with all the electrons."}, "notes": ["A Bader charge is not an oxidation state: in a salt it's usually smaller, and in an alloy it also counts how the atoms share the space.", "Our own script averages the atoms' charges, and gives any maximum of the density on a bond between two like atoms of a non-metal or metalloid to those atoms.", "Electrons between the atoms, as in an electride, count as an atom's unless the density has a maximum there."], "structure": {"cell": {"a": 4.139, "b": 9.828, "c": 8.387}, "sites": [["Y", "4c", 0, 0.0592, 0.25], ["Mg", "8f", 0, 0.3437, 0.0579], ["Ru", "4c", 0, 0.7627, 0.25]], "relaxed_in": "r²SCAN", "starting_structure": "a calculated one from the Alexandria database"}, "values": {"mean_charges_e": {"Y": 1.43, "Mg": 1.19, "Ru": -3.81}, "mean_basin_volumes_Å3": {"Y": 18.6, "Mg": 10.1, "Ru": 46.4}}, "ground_state": {"method": "r²SCAN", "program": "our DFT code", "energy_above_hull_meV_per_atom": 47, "magnetic_order": "none"}, "run_times": {"this_property": ["Our DFT code, r²SCAN single point with Bader charges (8 atoms, 576 k-points): 26 s on 4 vCPUs (AMD EPYC)."]}}